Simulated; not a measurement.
{"formula": "Cs3La2YTe6", "space_group": "C2/m", "property": "refractive index and optical absorption", "method": {"name": "r²SCAN+rVV10 by independent particles, moved to HSE06's gap, without excitons, local fields, phonons or spin–orbit coupling", "program": "dft", "known_error": "In our tests on 54 crystals with direct gaps over 1.2 eV, it missed the refractive index measured below the gap by 3% on average, while Abbe numbers were about a quarter too high, and absorption near the edge was often only half the measured."}, "notes": ["If p, d or f levels of Te form a band edge, spin–orbit coupling mixes them, which can brighten a weak or forbidden transition, though not one that parity forbids. r²SCAN+rVV10 misplaces the f levels of La, so the transitions from or to them are unreliable.", "The onsets share the error of HSE06's gap. In our tests on 150 semiconductors to which it gave 1 to 4 eV, HSE06 missed the measured gap by 0.3 eV on average, and was up to about 1 eV too narrow in ionic ones.", "Coordinates of k are in the reciprocal axes of the conventional cell.", "The remaining notes are on the crystal's structure and ground state.", "The gap in r²SCAN+rVV10 is typically 20 to 30% too narrow, by our tests.", "With spin–orbit coupling a gap in r²SCAN+rVV10 is usually too narrow, so it needn't be nearer the real one than the gap without."], "caution": "Some of these results are doubtful; see the notes after them.", "values": {"refractive_index_at_long_wavelengths": 2.42, "electronic_permittivity": 5.84, "refractive_index_at_589_nm": 2.69, "refractive_index_at_589_nm_by_polarisation": {"perpendicular to the ab plane": 2.56, "along b": 2.75, "along a": 2.76}, "birefringence_at_long_wavelengths": 0.109, "birefringence_at_589_nm": 0.196, "abbe_number": null, "onset_of_direct_absorption_at_1_per_μm_eV": 2.71, "onset_above_band_gap_eV": 0.59, "onset_of_direct_absorption_at_10_per_μm_eV": 2.82, "direct_absorption_at_589_nm_per_μm": 0, "efficiency_of_an_ideal_solar_cell_0.5_μm_thick_by_direct_absorption_percent": 6.7}, "structure": {"cell": {"a": 8.061, "b": 13.962, "c": 9.256, "beta": 106.89}, "sites": [["Cs", "2a", 0, 0, 0], ["Cs", "4g", 0, 0.3296, 0], ["La", "4h", 0, 0.1663, 0.5], ["Y", "2d", 0, 0.5, 0.5], ["Te", "4i", 0.2437, 0, 0.6974], ["Te", "8j", 0.2263, 0.3388, 0.6956]], "relaxed_in": "r²SCAN+rVV10", "starting_structure": "a calculated one from the Alexandria database"}, "ground_state": {"method": "r²SCAN+rVV10", "program": "dft", "energy_above_hull_meV_per_atom": 5, "magnetic_order": "none"}, "notes_on_the_results": {"notes": ["Every transition is moved up by 0.39 eV, which makes the least direct gap 2.55 eV, as in HSE06. The band gap in HSE06 is 2.13 eV, and without phonons nothing is absorbed between the two.", "The transition across r²SCAN+rVV10's least direct gap, at a point near k = (0.5, 0.35, −0.46), is forbidden or nearly so: its Kane energy 2|p|²/m is under 0.01 eV. The first transition at that point whose mean Kane energy is 1 eV or more lies 0.22 eV higher.", "The polarisations' onsets lie close together: their spread, from where one reaches 1 per μm to where all do, is 0.05 eV.", "Up to 10 eV, the mean ε₂, smoothed by 0.1 eV, has peaks of 7.8 at 3.2 eV and 8.0 at 5.4 eV.", "The mean index rises by 0.3518 from 656 to 486 nm, for an Abbe number of 4.8, which doesn't count, since the crystal absorbs at or near those wavelengths.", "Sunlight (AM1.5G) offers 12.0 mA/cm² above the band gap of 2.13 eV, of which a film 500 nm thick on a mirror, with no reflection at its front, absorbs 4.1 by direct transitions. With only the radiative loss of a perfect absorber with that gap, a film's efficiency would be 6.7%. With so indirect a gap a real film also absorbs with a phonon's help, as silicon does, and could be far more efficient.", "Spin–orbit coupling, which is left out, narrows the least direct gap by 0.13 eV, and may move the onsets by as much."]}, "run_times": {"this_property": ["HSE06 single point with band energies (12 atoms, 3×3×3 k-mesh, bands at 7 k-points): 21 s on 16 vCPUs (AMD EPYC).", "r²SCAN+rVV10 single point with independent-particle optics (12 atoms, 32 k-points, 16-point k-mesh for the optics, 190 bands, k·p interpolation between the k-points): 7.4 min on 4 vCPUs (Intel Xeon).", "r²SCAN+rVV10 single point with independent-particle optics (12 atoms, 32 k-points, 1 k-point for the optics, 56 empty bands): 88 s on 4 vCPUs (Intel Xeon).", "Together these used 41 vCPU-minutes."]}}